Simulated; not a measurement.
{"formula": "LaCuAu", "space_group": "P-6m2", "property": "relaxed structure and formation energy", "method": {"name": "r²SCAN", "program": "our DFT code", "known_error": "On alloys and other crystals with few anions or none in our tests, it missed measured formation enthalpies by 0.05 eV per atom and volumes by 1.5% on average. Its competing phases and elements may have used any of our builds. Put on one zero, their energies agreed within 0.13 meV per atom in nine of ten, but about one magnetic run in fifty ended in another state."}, "notes": ["A learned potential took the relaxation's first steps, and DFT finished it. No distortion of lower symmetry was looked for, except any that an order of spins or orbitals brings, so the crystal may be unstable against one.", "The values with spin–orbit coupling rest on a further run, with no atom moved. All the others leave it out. In our tests on six compounds, our DFT code and VASP differed by 0.01 eV per atom on average in the coupling's effect on the formation energy.", "The hull is built from a list of measured and predicted phases of these elements, in the same method. Most of those were relaxed by a learned potential and then loosely by DFT, which in a few left the potential's cell as it was.", "In our tests the cohesive energies of 22 transition metals missed by 0.4 eV per atom on average, and a compound carries its elements' errors in proportion.", "The states at the Fermi level are averaged over about 0.1 eV.", "The formation energy is relative to double hcp La, fcc Cu and fcc Au."], "values": {"formation_energy_eV_per_atom": -0.6, "energy_above_hull_meV_per_atom": 5, "cohesive_energy_eV_per_atom": 4.35, "band_gap_eV": 0.0, "states_at_fermi_level_per_eV_per_atom": 0.6, "unenhanced_sommerfeld_coefficient_mJ_per_K2_per_mol_of_atoms": 1.41, "density_g_per_cm3": 9.79, "volume_Å3_per_atom": 22.58, "magnetic_order": "none", "formation_energy_with_spin_orbit_eV_per_atom": -0.62, "band_gap_with_spin_orbit_eV": 0.0, "states_at_fermi_level_with_spin_orbit_per_eV_per_atom": 0.63, "dimensions_of_bonding": 3, "is_polar": false, "nearest_neighbours_Å": {"Cu–Au": 2.6, "La–Cu": 3.24}, "neighbours": {"La": "6 Cu at 3.24 Å, 6 Au at 3.24 Å and 2 La at 3.87 Å", "Cu": "3 Au at 2.60 Å and 6 La at 3.24 Å", "Au": "3 Cu at 2.60 Å and 6 La at 3.24 Å"}, "shortest_distances_of_other_pairs_Å": {"Cu–Cu": 3.87, "Au–Au": 3.87}, "lowest_mixture_of_other_formulas": [{"formula": "LaAu", "space_group": "Cmcm", "share_of_atoms": 0.462, "formation_energy_eV_per_atom": -0.9, "structure_is_from": "the Materials Project"}, {"formula": "LaCu13", "space_group": "Fm-3c", "share_of_atoms": 0.359, "formation_energy_eV_per_atom": -0.077, "structure_is_from": "the Materials Project"}, {"formula": "La3Au4", "space_group": "R-3", "share_of_atoms": 0.179, "formation_energy_eV_per_atom": -0.904, "structure_is_by_analogy": true}], "energy_above_that_mixture_meV_per_atom": 5}, "structure": {"cell": {"a": 4.496, "c": 3.87}, "sites": [["La", "1a", 0, 0, 0], ["Cu", "1d", "1/3", "2/3", 0.5], ["Au", "1f", "2/3", "1/3", 0.5]], "relaxed_in": "r²SCAN", "before_relaxation": {"source": "a calculated one from the Open Quantum Materials Database", "space_group": "Imm2", "cell": {"a": 4.546, "b": 7.51, "c": 7.893}, "sites": [["La", "2a", 0, 0, 0], ["La", "2b", 0, 0.5, 0.0518], ["Cu", "4d", 0, 0.2079, 0.36], ["Au", "4d", 0, 0.2761, 0.6906]]}}, "notes_on_the_results": {"notes": ["The crystal's relaxation began in space group Imm2 with 6 atoms in the primitive cell, and ended within 0.03 Å of the higher symmetry of space group P-6m2.", "Another structure of this formula, one from OQMD in space group Amm2, is level with the crystal, and has nearly the same volume.", "No lower state came from starting with parallel or opposed spins."]}, "run_times": {"relaxation_and_ground_state": ["The learned potential PET-MAD, first guess at the structure, which DFT may not use (6 atoms): 19 s on 4 vCPUs (AMD EPYC).", "Our DFT code, r²SCAN single point, 18 runs: from 5 s (3 atoms, 576 k-points, light settings) to 41 s (12 atoms, 128 k-points, spin-polarised, light settings) on 4 vCPUs (AMD EPYC), summing to 4.9 min.", "Our DFT code, r²SCAN single point, 2 runs (12 atoms, 128 k-points, spin-polarised, light settings): 16 to 25 s each on 16 vCPUs (AMD EPYC).", "Our DFT code, r²SCAN relaxation, 3 runs: from 8 s (3 atoms, 810 k-points, 3 steps) to 30 s (6 atoms, 320 k-points, 6 steps) on 4 vCPUs (AMD EPYC), summing to 65 s.", "Our DFT code, r²SCAN relaxation, 2 runs: 13 s (3 atoms, 3,825 k-points, 5 steps) and 28 s (6 atoms, 768 k-points, 7 steps) on 16 vCPUs (AMD EPYC).", "Our DFT code, r²SCAN single point with band energies (3 atoms, 810 k-points, bands at 263 k-points): 10 s on 4 vCPUs (AMD EPYC).", "Our DFT code, r²SCAN single point with density of states (3 atoms, 2,535 k-points): 18 s on 4 vCPUs (AMD EPYC).", "Our DFT code, r²SCAN+SOC single point with density of states (3 atoms, 2,535 k-points): 21 s on 16 vCPUs (AMD EPYC).", "Together these used 54 vCPU-minutes."]}}